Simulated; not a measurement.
{"formula": "Ti4V2Ga3", "space_group": "C2/m", "property": "relaxed structure and formation energy", "method": {"name": "r²SCAN", "program": "dft", "known_error": "On magnetic metals in our tests, it missed measured formation enthalpies by 0.08 eV per atom and volumes by 2% on average. Its competing phases and elements may have used any of our builds. Put on one zero, their energies agreed within 0.13 meV per atom in nine of ten, but about one magnetic run in fifty ended in another state."}, "notes": ["A learned potential took the relaxation's first steps, and DFT finished it. No distortion of lower symmetry was looked for, except any that an order of spins or orbitals brings, so the crystal may be unstable against one.", "The hull is built from a list of measured and predicted phases of these elements, in the same method. Most of those were relaxed by a learned potential and then loosely by DFT, which in a few left the potential's cell as it was.", "In our tests the cohesive energies of 22 transition metals missed by 0.4 eV per atom on average, and a compound carries its elements' errors in proportion.", "The states at the Fermi level are averaged over about 0.1 eV.", "A label such as Ti1 counts that element's sites, in the structure's order.", "The formation energy is relative to ω-Ti (lower in r²SCAN than its usual form), bcc V and α-Ga.", "Our list of phases has no other structure of this formula, so none was compared."], "caution": "Some of these results are doubtful; see the notes after them.", "structure": {"cell": {"a": 13.349, "b": 3.212, "c": 6.994, "beta": 111.32}, "sites": [["Ti", "4i", 0.2062, 0, 0.319], ["Ti", "4i", 0.4585, 0, 0.6665], ["V", "4i", 0.3307, 0, 0.007], ["Ga", "2a", 0, 0, 0], ["Ga", "4i", 0.1325, 0, 0.6685]], "relaxed_in": "r²SCAN", "before_relaxation": {"source": "a calculated one from the Alexandria database", "space_group": "C2/m", "cell": {"a": 12.692, "b": 3.555, "c": 6.539, "beta": 109.72}, "sites": [["Ti", "4i", 0.2184, 0, 0.322], ["Ti", "4i", 0.4501, 0, 0.6719], ["V", "4i", 0.3306, 0, 0.0051], ["Ga", "2a", 0, 0, 0], ["Ga", "4i", 0.1209, 0, 0.6686]]}}, "values": {"formation_energy_eV_per_atom": -0.332, "energy_above_hull_meV_per_atom": 106, "cohesive_energy_eV_per_atom": 4.4, "band_gap_eV": 0.0, "states_at_fermi_level_per_eV_per_atom": 0.71, "unenhanced_sommerfeld_coefficient_mJ_per_K2_per_mol_of_atoms": 1.67, "density_g_per_cm3": 5.97, "volume_Å3_per_atom": 15.52, "magnetic_order": "antiferromagnetic", "kind_of_order_is_decided_in_this_method": true, "net_moment_μB_per_formula_unit": 0.0, "dimensions_of_bonding": 3, "is_polar": false, "nearest_neighbours_Å": {"Ti–Ga": 2.66, "V–V": 2.66}, "neighbours": {"Ti1": "4 Ga (2 at 2.66, 1 at 2.84 and 1 at 2.95 Å), 3 V (2 at 2.68 and 1 at 3.19 Å) and 7 Ti (4 at 2.75 to 2.86 and 3 at 3.21 to 3.36 Å)", "Ti2": "6 Ga (2 at 2.72, 2 at 2.73 and 2 at 2.82 Å), 6 Ti at 2.75 to 3.36 Å and 2 V at 2.91 and 3.40 Å", "V": "4 V (2 at 2.66 and 2 at 3.21 Å), 5 Ga (2 at 2.68, 2 at 2.79 and 1 at 2.84 Å) and 5 Ti at 2.68 to 3.40 Å", "Ga1": "6 Ti (4 at 2.72 and 2 at 2.84 Å), 4 V at 2.79 Å and 2 Ga at 3.21 Å", "Ga2": "7 Ti at 2.66 to 2.95 Å and 3 V (2 at 2.68 and 1 at 2.84 Å)"}, "lowest_mixture_of_other_formulas": [{"formula": "Ti3VGa2", "space_group": "P-3m1", "share_of_atoms": 0.667, "formation_energy_eV_per_atom": -0.447, "structure_is_by_analogy": true}, {"formula": "Ti4VGa3", "space_group": "I4/mcm", "share_of_atoms": 0.222, "formation_energy_eV_per_atom": -0.49, "structure_is_by_analogy": true}, {"formula": "V3Ga", "space_group": "Fm-3m", "share_of_atoms": 0.111, "formation_energy_eV_per_atom": -0.278, "structure_is_from": "our own calculations"}], "energy_above_that_mixture_meV_per_atom": 106}, "notes_on_the_results": {"notes": ["Only some starts reach its moments, and DFT often gives such a metal moments that the real one lacks, so this one's may not be real."]}, "run_times": {"relaxation_and_ground_state": ["The learned potential PET-OMat, first guess at the structure, which DFT may not use (9 atoms): 10 s on 4 vCPUs (AMD EPYC).", "r²SCAN single point, 8 runs (9 atoms): from 17 s (400 k-points, light settings) to 25 s (392 k-points, light settings) on 4 vCPUs (Intel Xeon), summing to 2.6 min.", "r²SCAN single point, 34 runs: from 7 s (9 atoms, 384 k-points, spin-polarised, light settings) to 95 s (18 atoms, 240 k-points, spin-polarised, light settings) on 16 vCPUs, summing to 17 min.", "r²SCAN relaxation, 6 runs (9 atoms, 288 k-points): from 22 s (spin-polarised, 8 steps) to 51 s (spin-polarised, 10 steps) on 16 vCPUs, summing to 3.5 min.", "r²SCAN single point with band energies (9 atoms, 756 k-points, bands at 432 k-points, spin-polarised): 35 s on 16 vCPUs (AMD EPYC).", "Together these used 5.8 vCPU-hours."]}}